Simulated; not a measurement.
{"formula": "La2W3O12", "space_group": "C2/c", "property": "Seebeck coefficient against doping and temperature", "of": {"carriers": "electrons"}, "method": {"name": "Boltzmann equation at a constant relaxation time, on HSE06's bands with spin–orbit coupling, as our own script fitted them to its levels and r²SCAN's", "program": "The DFT code and BoltzTraP2 26.3.1", "known_error": "In our only tests with gaps over 1 eV in r²SCAN, on three oxides and TiCoSb, whose gaps reach 2.2 eV, it fell short of all 14 measured coefficients, typically by a third. Our checks add no k-points between the lines that a note describes, so a value can occasionally be off by several times what they show, above all where many bands cross near an edge, as in a supercell."}, "notes": ["Each mass is that of one parabolic band with as many electrons and the same conductivity or Seebeck coefficient.", "The values without an axis are for grains of all orientations side by side. In so low a symmetry the axes are the conductivity's principal ones, which are found anew at each doping and temperature.", "While one sign of carrier conducts, the coefficient depends on how the relaxation time changes with energy, and not on its length. The second set of values has scattering in proportion to the density of states, which in doped crystals missed measurements by more, nearly always falling short, and sometimes had the wrong sign.", "The highest power factor is sought among the dopings of 10¹⁷ to 10²¹ per cm³ that give the coefficient the carriers' own sign, and leave the Fermi level within 0.5 eV of the gap.", "Doping only moves the Fermi level in the static crystal's bands, which is crude at 10²¹ per cm³. Phonon drag and polarons are left out, and whether the crystal can be so doped or so heated isn't calculated.", "The remaining notes are on the crystal's structure and ground state.", "In a wide-gap oxide of Ti, V, Nb, Ta, Mo or W, the gap in r²SCAN is typically 0 to 15% below the measured edge of absorption, by our tests."], "structure": {"cell": {"a": 7.902, "b": 11.846, "c": 11.717, "beta": 109.42}, "sites": [["La", "8f", 0.1816, 0.1264, 0.096], ["W", "4e", 0, 0.8819, 0.25], ["W", "8f", 0.1543, 0.3537, 0.5464], ["O", "8f", 0.0123, 0.0404, 0.8853], ["O", "8f", 0.0685, 0.3001, 0.9617], ["O", "8f", 0.1179, 0.2126, 0.4266], ["O", "8f", 0.1373, 0.4613, 0.4413], ["O", "8f", 0.1909, 0.2043, 0.7803], ["O", "8f", 0.219, 0.4223, 0.69]], "relaxed_in": "r²SCAN", "starting_structure": "a calculated one from the Materials Project"}, "values": {"net_doping_per_cm3": [1e+18, 1e+19, 1e+20, 1e+21], "seebeck_coefficient_microvolt_per_K": {"300 K": [-576, -378, -191, -50], "600 K": [-664, -466, -270, -92], "900 K": [-712, -513, -316, -126]}, "seebeck_coefficient_with_scattering_by_density_of_states_microvolt_per_K": {"300 K": [-519, -322, -136, 9], "600 K": [-604, -405, -210, -29], "900 K": [-656, -458, -260, -69]}, "seebeck_coefficient_by_axis_microvolt_per_K": {"best conducting": {"300 K": [-578, -381, -193, -51], "600 K": [-665, -467, -272, -92], "900 K": [-711, -513, -316, -124]}, "second": {"300 K": [-573, -376, -187, -39], "600 K": [-656, -457, -262, null], "900 K": [-705, -506, -309, null]}, "third": {"300 K": [-575, -378, -191, -60], "600 K": [-670, -472, -278, null], "900 K": [-720, -521, -324, null]}}, "conductivity_over_relaxation_time_1e18_per_ohm_m_s": {"300 K": [0.014, 0.13, 1.3, 8.4], "600 K": [0.0095, 0.095, 0.91, 6.2], "900 K": [0.0063, 0.063, 0.61, 4.5]}, "conductivity_over_relaxation_time_by_axis_1e18_per_ohm_m_s": {"best conducting": {"300 K": [0.018, 0.18, 1.8, 12], "600 K": [0.013, 0.13, 1.3, 8.7], "900 K": [0.0087, 0.087, 0.84, 6.3]}, "second": {"300 K": [0.012, 0.12, 1.2, 7.0], "600 K": [0.0083, 0.082, 0.78, 5.0], "900 K": [0.0053, 0.052, 0.51, 3.7]}, "third": {"300 K": [0.01, 0.1, 0.95, 6.5], "600 K": [0.0072, 0.072, 0.69, 5.0], "900 K": [0.005, 0.049, 0.48, 3.6]}}, "fermi_level_above_the_conduction_band_bottom_eV": {"300 K": [-0.11, -0.05, 0.02, 0.15], "600 K": [-0.29, -0.17, -0.04, 0.12], "900 K": [-0.49, -0.31, -0.13, 0.07]}, "conductivity_mass_in_electron_masses": {"300 K": [2.1, 2.1, 2.2, 3.3], "600 K": [3.0, 3.0, 3.1, 4.5], "900 K": [4.5, 4.5, 4.6, 6.2]}, "seebeck_mass_in_electron_masses": {"300 K": [1.9, 1.9, 1.9, 1.7], "600 K": [1.9, 1.9, 1.9, 1.6], "900 K": [1.8, 1.8, 1.8, 1.6]}, "highest_power_factor_over_relaxation_time_1e10_W_per_m_K2_s": {"300 K": 4.9, "600 K": 8.2, "900 K": 8.8}, "doping_at_that_power_factor_per_cm3": {"300 K": 2e+20, "600 K": 3e+20, "900 K": 4e+20}, "seebeck_coefficient_at_that_power_factor_microvolt_per_K": {"300 K": -149, "600 K": -180, "900 K": -191}, "gap_of_these_bands_eV": 5.33}, "ground_state": {"method": "r²SCAN", "program": "dft", "energy_above_hull_meV_per_atom": 0, "magnetic_order": "none"}, "notes_on_the_results": {"notes": ["The bands are r²SCAN's, corrected by a fit to HSE06's own levels at 34 k-points. Near the edges the fit misses a point that is left out of it by about 5 meV, on average.", "The bands have a gap of 5.33 eV, against a gap of 4.25 eV in r²SCAN with spin–orbit coupling. HSE06 places f bands only roughly, so these results would be unreliable if the narrow f bands of La lay near a band edge, which this calculation doesn't tell.", "Within 0.3 eV of their bottom, the conduction bands have minima at Γ (one valley), at the zone-boundary point k = (0, 1, 0) (one valley, 0.13 eV higher) and at a point near k = (0.02, 0.75, −0.03) (2 valleys, 0.25 eV higher). Here k is in the reciprocal axes of the conventional cell. Valleys with a barrier of under 15 meV between them count as one. Where two bands cross, the interpolation can make the crossing look like a valley.", "The sums count the calculated bands' states within 1.2 eV of the band edges, with BoltzTraP2's limit on the Fermi function's argument (fd._FD_XMAX) set to 60. For the second set, our script finds the mean squared velocity at each energy in bins of 0.005 meV, on up to eight randomly shifted k-meshes.", "BoltzTraP2 interpolated the bands from 227 k-points that symmetry leaves distinct, and misses further points near the edges by about 2 meV. The crystal's lattice planes lie up to 11.1 Å apart, so each k-point near a band edge was put on a line of 12 across the zone, at right angles to those planes. As a check, the sums were repeated with lines of half as many, and with a Fourier series that is smoother from one line to the next, each time with other random shifts. That changes the given tables of Seebeck coefficients and conductivities by 4% or less, with a coefficient's size taken as at least 86 μV/K and at most 500. Any that it changes by over 5%, or doesn't give, is null, as is an axis's coefficient wherever its conductivity is. So is any mass or power factor that rests on one, or itself changes by over 10%, or whose best doping isn't settled."]}, "run_times": {"this_property": ["r²SCAN+SOC single point with band energies, 9 runs (34 atoms, 18 k-points): from 26 s (bands at 4 k-points) to 8.2 min (bands at 42 k-points) on 16 vCPUs, summing to 21 min.", "Gaussian-process model of a hybrid's correction to the bands, 3 runs: 1 to 2 s each on 4 vCPUs (AMD EPYC), summing to 5 s.", "HSE06+SOC single point with band energies, 5 runs (34 atoms, 9 k-points, bands at 6 k-points, light settings): 2.8 to 3.1 min each on 32 vCPUs (AMD EPYC), summing to 15 min.", "BoltzTraP2, band interpolation and Boltzmann transport, 3 runs (34 atoms, 36 bands): from 24 s (116 irreducible k-points) to 28 s (227 irreducible k-points) on 4 vCPUs (Intel Xeon), summing to 79 s.", "BoltzTraP2, band interpolation and search for valleys (34 atoms, 36 bands, 67 irreducible k-points): 2 s on 4 vCPUs (Intel Xeon).", "Together these used 14 vCPU-hours."]}}